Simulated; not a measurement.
{"step": "C2H2* → CHC* + H*", "face": "NbSi₂(10-12)", "about": "Part of a network of reactions for the thermal atomic layer deposition of NbSi2 on itself. The slab was cut from the crystal at rev-vdW-DF2's lattice (a = 4.810, c = 6.607 Å), and is 7.6 Å thick, with its lowest 52% of atoms held and Si outermost. In rev-vdW-DF2 it had the lowest surface energy, by only 1 to 3%, of 24 endings of 6 low-index faces that aren't polar, each in its smallest cell, at chemical potentials midway between those of the film's equilibria with its two neighbouring solids. In rev-vdW-DF2's tests of this slab with Cl, CO and an adatom, a finer k-mesh than the energies' moved an energy of adsorption by up to 0.006 eV (0.5%), a wider cell (where the site was the same) by 0.01 eV (1.0%), and more held layers by 0.03 eV (2.5%), where the percentages are of those energies' mean size.", "method": "Plane-wave PAW DFT in our DFT code. rev-vdW-DF2 made the structures and vibrations, from starts that learned potentials proposed, and r²SCAN+rVV10, optB88-vdW and RPBE are single points on those structures. optB88-vdW is close kin to rev-vdW-DF2, so their agreement shows little, and RPBE has no dispersion, so it binds large fragments too weakly. A star marks what is adsorbed. Each fragment is alone in its cell on a clean face, where a film that grows is crowded and rough. Energies are electronic, with no zero-point energy unless they say so. The slab is Nb27Si60, with its lowest 45 atoms held, in a cell of 1.53 nm² by 22.5 Å, with a dipole correction. Its k-mesh is 2×2 shifted for structures and 3×3 shifted for energies, which are extrapolated from a Gaussian smearing of 0.2 eV. Each energy had a search for lower electronic states. rev-vdW-DF2's also tested for a magnet, and the other methods have spin only where it found one. Wavenumbers are with the slab held still, so by the reduced mass the stretch of a bond to one of its atoms is too low, by up to about half where that atom is much the lighter. Reactants and products are each at their lowest found, and apart, from runs that aren't among those timed here. Free molecules and solids were relaxed in rev-vdW-DF2 too, in cells and meshes of their own, and each method has one cutoff for them and the slab. Atoms count as bonded within 1.22 times the sum of their covalent radii plus 0.1 Å, and hollows of different stacking aren't told apart.", "search": "The learned potential PET-MAD began 18 scans and 40 guesses with the bonds half made, and refined the lowest, which it also tried at 24 other places. Another learned potential climbed from 32 copies of the lowest tops. DFT tried 4 of the lowest paths, and a lower one may exist. Moves between sites and conformers are taken to be faster than the step. One calculator jumped between all these structures, which is the likely cause of any warning on its trajectory's energy.", "known_errors": ["Against 15 barriers of small molecules on Ru, Rh, Ir and NiAl, derived from measurements (three are those of functionals that match molecular beams, one of them RPBE), the mean absolute error was 0.41 eV (46% of the mean size) in rev-vdW-DF2, 0.50 (55%) in r²SCAN+rVV10, 0.35 (39%) in optB88-vdW and 0.16 (18%) in RPBE. On average rev-vdW-DF2 put the 7 from the gas 0.56 eV (77%) too low, the 5 splittings on the surface 0.29 eV (31%) too low and the 3 recombinations 0.28 eV (22%) too high. In rev-vdW-DF2, 29 differences between them of over 0.2 eV (0.87 on average) were 58% off, and 86% had the right sign. So rev-vdW-DF2 missed our pass mark (0.2 eV and 25%, with differences under 50% off and 85% right in sign). RPBE met it. Trends between faces are barely tested. No measured case had a halogen, a precursor or a large ligand, or was on Mo or a silicide.", "A random 162 steps were searched again on PET-MAD alone, about three times as hard and from another seed. In rev-vdW-DF2 its top was over 0.1 eV lower (about 14% of a typical barrier) in 24, and that much higher in 11. Only 10 of the lower ones were converged saddles that lead to the products, and those were at most 0.5 eV lower.", "As a test of the program alone, VASP made r²SCAN+rVV10 single points on the same structures for 1099 steps of smaller fragments without spin. Its barriers differed from our DFT code's by a mean 0.004 eV (0.6% of their mean size), and by at most 0.03."], "outcome": "The top is a saddle that was converged on DFT's forces, with a negative curvature along its mode. DFT relaxations from its two sides gave the structures before and after it. Those could stop at 0.05 eV/Å, so either may be a shelf and no true minimum.", "top_above_the_reactants_eV": {"rev-vdW-DF2": 0.88, "r²SCAN+rVV10": 1.09, "optB88-vdW": 0.97, "RPBE": 1.08, "range": "0.21 eV, 21% of their mean size (0.21 eV without RPBE)"}, "top_above_the_free_molecule_eV": {"rev-vdW-DF2": -1.79, "r²SCAN+rVV10": -1.87, "optB88-vdW": -1.63, "RPBE": -1.0, "range": "0.87 eV, 55% of their mean size (0.24 eV without RPBE)", "signs": "agree"}, "reaction_energy_eV": {"rev-vdW-DF2": -0.17, "r²SCAN+rVV10": -0.12, "optB88-vdW": -0.15, "RPBE": 0.01, "range": "0.18 eV, 160% of their mean size (0.05 eV without RPBE)", "signs": "too near zero to tell"}, "rates": {"about": "By transition-state theory, at kT/h over the highest in free energy of the top and the two sides, with no tunnelling, diffusion or count of equivalent paths. Where two fragments meet, a constant is per site, and is to be multiplied by both coverages. The adsorbate's atoms vibrate harmonically on a rigid slab, with imaginary modes and those under 50 cm⁻¹ raised to that, which understates the entropy of what is loosely bound.", "°C": [200, 300, 400], "forward": {"rev-vdW-DF2_zero_point_change_to_the_top_eV": -0.16, "rev-vdW-DF2_prefactor_over_the_top_at_300_°C_per_s": "7.6e+12", "log10_rate_constant_per_s": {"rev-vdW-DF2": [5.1, 6.5, 7.5], "r²SCAN+rVV10": [2.9, 4.7, 5.9], "optB88-vdW": [4.1, 5.7, 6.8], "RPBE": [3.0, 4.8, 6.0], "range": [2.2, 1.8, 1.6], "range_without_RPBE": [2.2, 1.8, 1.6]}}, "backward": {"rev-vdW-DF2_zero_point_change_to_the_top_eV": -0.06, "rev-vdW-DF2_prefactor_over_the_top_at_300_°C_per_s": "1.1e+13", "log10_rate_constant_per_s": {"rev-vdW-DF2": [2.4, 4.3, 5.7], "r²SCAN+rVV10": [0.8, 3.0, 4.5], "optB88-vdW": [1.6, 3.7, 5.1], "RPBE": [2.2, 4.2, 5.5], "range": [1.6, 1.3, 1.2], "range_without_RPBE": [1.6, 1.3, 1.2]}}, "from_the_gas": {"about": "Of an ideal gas that is trapped at every collision, and then either leaves or takes this step, on 15 sites a nm².", "collisions_per_site_and_s_at_10_Pa": [16000.0, 14000.0, 13000.0], "log10_chance_per_collision": {"rev-vdW-DF2": [0.0, 0.0, 0.0], "r²SCAN+rVV10": [0.0, 0.0, 0.0], "optB88-vdW": [0.0, 0.0, 0.0], "RPBE": [0.0, 0.0, 0.0], "range": [0.0, 0.0, 0.0], "range_without_RPBE": [0.0, 0.0, 0.0]}}}, "in_rev-vdW-DF2": {"apart": {"C2H2*": "C to 1 Nb and 1 Si (×2)", "CHC*": "C to 1 Nb and 2 Si; C to 1 Nb and 1 Si", "H*": "H to 1 Nb and 1 Si"}, "along_the_path": {"before": {"eV_against_the_top_on_the_structures_mesh": -0.29, "parting_C3–H4_Å": 1.15, "bonded": "C to 1 Nb and 1 Si; C to 2 Nb and 1 Si; H to 1 Nb"}, "top": {"eV_against_the_top_on_the_structures_mesh": 0.0, "parting_C3–H4_Å": 1.5, "bonded": "C to 1 Nb and 1 Si; C to 2 Nb and 1 Si; H to 1 Nb"}, "after": {"eV_against_the_top_on_the_structures_mesh": -0.34, "parting_C3–H4_Å": 2.4, "bonded": "C to 1 Nb and 1 Si; C to 2 Nb and 1 Si; H to 1 Nb and 1 Si"}}, "at_the_top": {"bonds_to_the_slab_Å": {"C1–Si(s)": [1.92], "C1–Nb(s)": [2.32], "C3–Si(s)": [1.9], "C3–Nb(s)": [2.25, 2.3], "H4–Nb(s)": [1.88]}, "own_bonds_Å": {"C1–H2": 1.09, "C1–C3": 1.45}, "bader_charge_e": -2.1, "bader_charges_e": {"C1": -0.84, "H2": 0.06, "C3": -1.16, "H4": -0.15}, "work_function_eV": {"clean": 4.98, "with_it": 4.84}, "d_band_centre_of_the_bonded_atoms_when_clean_eV": 0.6, "largest_move_of_a_slab_atom_Å": 0.27, "wavenumbers_cm-1": "955i 316 407 439 538 569 725 742 1103 1111 1506 3032", "structure_Å": "C1 0.00 0.00 0.72; H2 0.44 -0.42 1.63; C3 -1.24 -0.53 0.19; H4 -1.84 0.83 0.00; Nb(s) 0.36 -1.15 -1.26; Si(s) 0.98 1.33 -0.26; Nb(s) -2.65 0.08 -1.52; Si(s) -1.95 -2.25 -0.18"}}, "notes": ["No barrier was sought between the gas and its adsorbed state."], "run_times": ["a search for a fragment's poses with the learned potential PET-MAD (91 atoms): 247 s on 16 vCPUs (Intel Xeon).", "a search for a step's saddles with the learned potential PET-MAD (91 atoms): 966 s on 16 vCPUs (Intel Xeon).", "rev-vdW-DF2 search for a saddle and its ends in our DFT code, with the learned potential PET-MAD choosing the steps, 2 runs (91 atoms): 248 to 854 s each on 16 vCPUs (AMD EPYC).", "rev-vdW-DF2 relaxation of a slab in our DFT code (87 atoms): 33 s on 16 vCPUs (AMD EPYC).", "rev-vdW-DF2 single point on a slab in our DFT code, with a search for lower electronic states, 3 runs (87 to 91 atoms): 16 to 247 s each on 16 vCPUs (AMD EPYC).", "r²SCAN+rVV10 single point on a slab in our DFT code, with a search for lower electronic states, 2 runs (87 to 91 atoms): 126 to 196 s each on 16 vCPUs (AMD EPYC, Intel Xeon).", "optB88-vdW single point on a slab in our DFT code, with a search for lower electronic states, 2 runs (87 to 91 atoms): 36 to 132 s each on 16 vCPUs (AMD EPYC, Intel Xeon).", "RPBE single point on a slab in our DFT code, with a search for lower electronic states, 2 runs (87 to 91 atoms): 31 to 71 s each on 16 vCPUs (AMD EPYC, Intel Xeon).", "searches for saddles and their ends with a learned potential, and not DFT (91 atoms): 8 s on one shared H100.", "rev-vdW-DF2 force constants of an adsorbate by finite differences in our DFT code (91 atoms): 419 s on 16 vCPUs (Intel Xeon)."]}